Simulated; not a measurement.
{"material": "amorphous SiO₂/largely crystalline HfO₂ with an oxide layer of 50% Mo and 50% Tm", "family": "dipole layers between amorphous silica and largely crystalline hafnia", "design": {"dopant": "Mo", "codopant": "Tm", "share": 50}, "added_cations_1e14_per_cm2": {"Mo": 3.63, "Tm": 3.63}, "method": "Learned potentials made this structure. NEP89 quenched the two films, and PET-MAD relaxed them, and then, with every mass set to 25 u, melted the middle of the stack at 5000 K, held it at 3200 K for 4.5 ps, cooled it to 1400 K in 9 ps and then to 100 K, and relaxed it. r²SCAN in our DFT code at 500 eV (PAW, Γ point, dipole correction) then relaxed it for up to 12 steps, towards 0.12 eV/Å. Atoms tagged 0 stayed where the potentials put them, and those tagged 2 moved as one body. The undoped stacks' and crystalline oxides' values were calculated beforehand in our DFT code, with the same PAW files. A threshold shift is the vacuum step of a blank, which is the same stack with a layer of HfO₂, less this stack's. The learned potential is poor for open 4f shells, so it melted Lu in place of Tm, and only the DFT relaxation tells the two apart. There Tm is trivalent, with its 4f electrons held in the core, so their levels are left out of the gap.", "check_against_measurements": "This method missed its check: for six elements, differences between mean shifts were 0.32 V off, where 0.25 was allowed and predicting no change gives 0.44. That supports a large change's direction, and not its size. The other quantities are unchecked. No measured shift was compared for Mo. No measured shift was compared for Tm.", "limits": "There is no silicon channel, gate metal or fixed charge, and the layer was put at the interface by hand. The potentials have no explicit long-range electrostatics. PET-MAD's energies favour large dipoles more than r²SCAN's do, so it probably exaggerates differences between layers. The slab's free faces can set its gap. The melt's height is fixed by an assumed volume for each oxide, which the added thickness mostly repeats.", "note": "This is one small glass. Its step scatters from glass to glass by 0.6 to 1.2 V, depending on the layer, so only the mean of many is a prediction. A state's shares are as our DFT code divides it among the atoms, and another division would give other shares.", "caution": "Some of these results are doubtful; see the notes after them.", "zero_of_the_shifts": "The blank only adds HfO₂ to HfO₂, which should shift nothing, yet its vacuum step lies 0.26 ± 0.05 V from that of the stack with no layer, for an unknown cause. So the zero of these shifts is unsure by about that much, and those from the blank were mostly more negative than the measured ones. This layer's mean shift is negative from the blank and positive from the stack with no layer, so the calculation doesn't show which way it moves a threshold.", "threshold_shift_of_all_cells_V": {"mean": -0.023, "standard_error": 0.073, "cells": 126, "mean_from_the_stack_with_no_layer": 0.239}, "r2SCAN": {"vacuum_step_hafnia_less_silica_eV": -1.114, "slab_gap_eV": 2.266, "highest_filled_state_shares": {"Si": 0.0, "O": 0.94, "Hf": 0.06, "Tm": 0.0, "Mo": 0.0}, "lowest_empty_state_shares": {"Si": 0.01, "O": 0.37, "Hf": 0.04, "Tm": 0.0, "Mo": 0.58}, "threshold_shift_V": -0.803, "largest_force_left_eV_per_angstrom": 0.069, "dopants": {"Mo": {"effective_coordination_number": 4.51, "oxygen_bond_angstrom": 1.822, "share_of_its_oxygens_on_Si": 0.05, "share_of_its_oxygens_on_Hf": 0.74}, "Tm": {"effective_coordination_number": 4.81, "oxygen_bond_angstrom": 2.174, "share_of_its_oxygens_on_Si": 0.4, "share_of_its_oxygens_on_Hf": 0.33}}, "Si_O_Si_bridges": 44, "oxygens_on_one_Si": 8, "O_O_bonds": 0}, "structure_from_the_learned_potentials": {"cell_angstrom": [10.5, 10.5, 30.0], "elements": "Si Si O O Si O Si O O O O O Si O O O Si O O O O Si O O Si O O O O O Si O O O O O O Si O O Si O O O Si O O O O O O Si O Si O O O Si O Si Si O Si Si Si Si Si O Si O Si O O O O Hf O Hf O O Hf O O Hf Hf Hf O Hf Hf O Hf O O O O O O O O Hf Hf O O O Hf Hf O Hf O O O O O Hf O O Hf Hf O O O Hf O O O O O Hf O O O Hf Hf O O O O Hf Hf Hf O O O O O O Tm O Tm O O O O O Mo O Mo O O O O Tm O O Mo Mo O O Tm O", "tags": "11101100101010010100111100111001100011101110011100100000011110100000011022212222111112112111122221212221221222112112221111211121112221221121212111111111111111111111111111", "positions_angstrom": [[8.811, 8.524, 11.358], [10.081, 4.761, 11.218], [9.282, 7.663, 10.06], [8.092, 8.083, 7.746], [0.218, 2.868, 9.019], [8.198, 7.654, 12.577], [3.524, 4.917, 7.771], [3.116, 3.634, 6.827], [1.986, 8.402, 9.761], [4.098, 6.416, 5.28], [4.308, 3.082, 11.468], [0.769, 2.7, 5.85], [2.451, 0.321, 12.407], [2.774, 8.664, 6.25], [2.64, 6.227, 7.412], [7.593, 1.501, 9.76], [5.498, 5.743, 5.912], [0.204, 4.29, 9.774], [1.29, 6.825, 5.324], [4.812, 10.078, 5.844], [4.593, 8.609, 10.176], [4.81, 3.435, 9.957], [0.575, 5.871, 11.735], [2.886, 0.014, 10.889], [6.309, 0.128, 6.038], [5.06, 5.32, 7.418], [4.042, 8.386, 14.761], [3.585, 6.56, 11.577], [3.656, 4.388, 9.309], [6.863, 2.955, 7.481], [2.055, 2.389, 6.807], [5.098, 2.068, 9.133], [1.969, 9.559, 13.334], [10.346, 6.828, 7.665], [1.585, 2.335, 8.365], [8.13, 5.674, 8.759], [0.98, 1.144, 12.454], [7.53, 0.761, 11.2], [3.689, 1.101, 13.08], [6.619, 6.899, 5.856], [10.262, 1.927, 11.689], [10.383, 1.726, 10.108], [6.224, 6.56, 10.497], [3.594, 10.123, 8.279], [2.75, 7.057, 6.019], [8.474, 5.09, 11.182], [6.299, 4.084, 10.043], [7.72, 9.668, 10.99], [6.418, 1.572, 5.278], [9.166, 7.465, 5.424], [8.867, 1.178, 12.102], [3.431, 10.082, 6.672], [10.021, 4.987, 5.913], [7.791, 7.989, 6.138], [2.642, 0.963, 6.308], [6.151, 4.342, 5.304], [6.517, 0.387, 7.623], [4.93, 7.356, 11.151], [10.181, 9.079, 12.004], [3.228, 9.386, 9.696], [4.926, 2.04, 12.59], [9.66, 3.036, 7.834], [7.264, 5.37, 10.119], [9.029, 7.041, 8.585], [10.364, 6.546, 6.054], [6.956, 3.012, 5.848], [6.589, 1.735, 8.508], [8.534, 3.008, 5.451], [9.867, 3.431, 6.259], [10.19, 3.439, 12.172], [6.837, 7.449, 13.405], [7.341, 9.453, 5.585], [5.984, 7.415, 24.715], [8.376, 9.164, 22.708], [3.176, 0.414, 24.663], [3.146, 5.795, 20.528], [5.655, 2.165, 22.904], [9.793, 0.411, 23.194], [5.983, 0.415, 24.716], [3.127, 9.166, 22.706], [8.608, 2.224, 20.627], [2.295, 9.177, 16.991], [4.342, 1.899, 18.676], [3.391, 0.347, 17.913], [8.081, 5.414, 20.676], [7.128, 9.164, 24.293], [4.265, 9.296, 18.977], [7.667, 10.449, 18.187], [4.542, 7.415, 23.189], [4.008, 5.998, 18.681], [3.018, 9.138, 20.568], [9.629, 3.97, 21.076], [1.864, 10.278, 19.288], [5.655, 5.664, 22.903], [3.126, 2.166, 22.706], [0.734, 0.411, 24.719], [3.126, 5.668, 22.707], [7.848, 3.296, 15.206], [8.424, 3.916, 24.668], [5.628, 7.744, 18.998], [1.88, 5.662, 24.294], [5.983, 3.916, 24.717], [0.404, 9.163, 22.906], [6.152, 1.158, 11.95], [7.129, 5.664, 24.294], [1.879, 2.162, 24.294], [0.326, 4.274, 17.118], [7.128, 2.164, 24.294], [0.734, 3.913, 24.722], [3.175, 3.914, 24.662], [9.475, 9.439, 18.729], [7.05, 9.072, 19.86], [8.376, 2.166, 22.709], [8.83, 9.026, 20.617], [9.908, 2.529, 19.012], [3.176, 7.415, 24.665], [9.792, 7.412, 23.194], [4.543, 3.916, 23.189], [4.443, 0.508, 21.102], [7.059, 3.592, 20.636], [2.001, 7.456, 20.484], [5.218, 2.235, 20.364], [0.404, 5.663, 22.907], [1.554, 4.678, 19.675], [9.252, 5.415, 18.945], [9.349, 7.211, 21.076], [0.403, 2.163, 22.909], [2.018, 8.235, 15.185], [4.304, 3.974, 21.003], [6.667, 8.943, 17.406], [0.736, 7.412, 24.718], [1.88, 9.161, 24.293], [9.792, 3.912, 23.195], [4.738, 10.372, 16.33], [8.425, 7.415, 24.668], [8.425, 0.413, 24.666], [6.955, 1.268, 16.758], [0.548, 10.102, 17.503], [4.543, 0.416, 23.191], [6.069, 4.428, 14.918], [5.654, 9.165, 22.903], [9.484, 0.414, 21.092], [8.376, 5.667, 22.709], [4.211, 5.329, 14.852], [5.446, 2.916, 13.812], [5.014, 7.344, 16.915], [2.758, 5.234, 13.227], [2.495, 6.548, 16.348], [1.278, 2.905, 15.725], [10.114, 1.722, 14.928], [5.594, 4.72, 16.818], [0.209, 9.219, 15.573], [7.098, 1.271, 19.619], [6.829, 5.95, 13.955], [8.301, 1.6, 15.575], [4.504, 7.461, 20.92], [3.814, 5.403, 16.85], [6.753, 6.31, 19.62], [1.663, 6.912, 13.791], [6.775, 8.495, 14.699], [1.719, 1.206, 17.01], [1.461, 7.739, 11.686], [7.993, 0.336, 14.403], [5.576, 7.919, 12.537], [5.373, 8.772, 15.865], [0.042, 4.216, 18.839], [9.274, 0.713, 17.049], [2.949, 3.921, 16.954], [10.132, 10.283, 13.829], [2.024, 3.548, 14.015]]}, "structure_after_r2SCAN": {"cell_angstrom": [10.5, 10.5, 30.0], "elements": "Si Si O O Si O Si O O O O O Si O O O Si O O O O Si O O Si O O O O O Si O O O O O O Si O O Si O O O Si O O O O O O Si O Si O O O Si O Si Si O Si Si Si Si Si O Si O Si O O O O Hf O Hf O O Hf O O Hf Hf Hf O Hf Hf O Hf O O O O O O O O Hf Hf O O O Hf Hf O Hf O O O O O Hf O O Hf Hf O O O Hf O O O O O Hf O O O Hf Hf O O O O Hf Hf Hf O O O O O O Tm O Tm O O O O O Mo O Mo O O O O Tm O O Mo Mo O O Tm O", "tags": "11101100101010010100111100111001100011101110011100100000011110100000011022212222111112112111122221212221221222112112221111211121112221221121212111111111111111111111111111", "positions_angstrom": [[8.97, 8.572, 11.347], [10.132, 4.792, 11.229], [9.315, 7.7, 10.028], [8.092, 8.083, 7.746], [0.229, 2.894, 9.022], [8.353, 7.691, 12.55], [3.524, 4.917, 7.771], [3.116, 3.634, 6.827], [2.132, 8.406, 9.835], [4.098, 6.416, 5.28], [4.38, 3.125, 11.503], [0.769, 2.7, 5.85], [2.615, 0.35, 12.408], [2.774, 8.664, 6.25], [2.64, 6.227, 7.412], [7.627, 1.533, 9.746], [5.498, 5.743, 5.912], [0.242, 4.325, 9.769], [1.29, 6.825, 5.324], [4.812, 10.078, 5.844], [4.735, 8.678, 10.22], [4.823, 3.451, 9.962], [0.472, 6.017, 11.724], [3.043, 0.083, 10.884], [6.309, 0.128, 6.038], [5.06, 5.32, 7.418], [4.333, 8.447, 14.887], [3.757, 6.555, 11.536], [3.653, 4.38, 9.31], [6.863, 2.955, 7.481], [2.055, 2.389, 6.807], [5.11, 2.073, 9.152], [2.165, 9.571, 13.33], [10.346, 6.828, 7.665], [1.585, 2.335, 8.365], [8.13, 5.674, 8.759], [1.131, 1.157, 12.438], [7.659, 0.825, 11.211], [3.848, 1.124, 13.112], [6.619, 6.899, 5.856], [10.391, 1.966, 11.721], [10.438, 1.765, 10.133], [6.358, 6.608, 10.509], [3.594, 10.123, 8.279], [2.75, 7.057, 6.019], [8.502, 4.991, 11.18], [6.292, 4.123, 10.037], [7.884, 9.738, 11.012], [6.418, 1.572, 5.278], [9.166, 7.465, 5.424], [8.97, 1.272, 12.128], [3.431, 10.082, 6.672], [10.021, 4.987, 5.913], [7.791, 7.989, 6.138], [2.642, 0.963, 6.308], [6.151, 4.342, 5.304], [6.517, 0.387, 7.623], [5.083, 7.4, 11.163], [10.352, 9.098, 11.991], [3.342, 9.415, 9.73], [5.059, 2.093, 12.613], [9.66, 3.036, 7.834], [7.312, 5.359, 10.13], [9.029, 7.041, 8.585], [10.364, 6.546, 6.054], [6.956, 3.012, 5.848], [6.589, 1.735, 8.508], [8.534, 3.008, 5.451], [9.867, 3.431, 6.259], [10.381, 3.488, 12.19], [7.027, 7.452, 13.412], [7.341, 9.453, 5.585], [6.388, 7.433, 24.798], [8.78, 9.182, 22.791], [3.58, 0.432, 24.746], [3.572, 5.779, 20.612], [6.059, 2.183, 22.987], [10.197, 0.429, 23.276], [6.387, 0.433, 24.798], [3.531, 9.184, 22.789], [9.018, 2.245, 20.714], [2.671, 9.177, 17.039], [4.741, 1.894, 18.766], [3.773, 0.356, 17.99], [8.511, 5.447, 20.741], [7.532, 9.182, 24.376], [4.644, 9.293, 19.04], [8.062, 10.485, 18.252], [4.946, 7.433, 23.272], [4.427, 5.947, 18.761], [3.41, 9.128, 20.641], [10.059, 3.993, 21.148], [2.252, 10.259, 19.36], [6.059, 5.682, 22.986], [3.53, 2.184, 22.789], [1.138, 0.429, 24.802], [3.53, 5.686, 22.789], [8.177, 3.261, 15.165], [8.828, 3.933, 24.75], [6.041, 7.774, 19.064], [2.283, 5.68, 24.376], [6.387, 3.934, 24.8], [0.808, 9.181, 22.988], [6.283, 1.214, 11.979], [7.533, 5.682, 24.377], [2.283, 2.18, 24.376], [0.729, 4.235, 17.235], [7.532, 2.181, 24.377], [1.138, 3.93, 24.804], [3.578, 3.932, 24.745], [9.863, 9.46, 18.807], [7.431, 9.118, 19.918], [8.78, 2.184, 22.792], [9.205, 9.056, 20.691], [10.331, 2.502, 19.12], [3.58, 7.433, 24.748], [10.196, 7.43, 23.277], [4.947, 3.933, 23.272], [4.869, 0.518, 21.183], [7.49, 3.636, 20.725], [2.418, 7.44, 20.554], [5.63, 2.238, 20.442], [0.808, 5.68, 22.99], [1.997, 4.64, 19.77], [9.705, 5.438, 19.037], [9.745, 7.252, 21.162], [0.807, 2.181, 22.992], [2.344, 8.135, 15.287], [4.721, 3.986, 21.09], [7.05, 8.991, 17.447], [1.14, 7.43, 24.801], [2.284, 9.179, 24.376], [10.196, 3.93, 23.277], [5.111, 10.426, 16.409], [8.829, 7.433, 24.751], [8.829, 0.431, 24.749], [7.356, 1.321, 16.848], [0.929, 10.091, 17.556], [4.947, 0.434, 23.274], [6.435, 4.409, 14.948], [6.058, 9.183, 22.986], [9.876, 0.429, 21.182], [8.78, 5.684, 22.792], [4.598, 5.369, 14.957], [5.598, 3.022, 13.796], [5.391, 7.356, 16.998], [3.268, 5.177, 13.301], [2.865, 6.518, 16.469], [1.646, 2.886, 15.797], [10.473, 1.682, 14.964], [5.995, 4.695, 16.862], [0.56, 9.167, 15.632], [7.511, 1.305, 19.699], [7.091, 5.94, 13.938], [8.672, 1.586, 15.616], [4.919, 7.471, 20.988], [4.222, 5.376, 16.946], [7.199, 6.356, 19.67], [2.081, 6.855, 13.804], [7.03, 8.478, 14.712], [2.101, 1.197, 17.089], [1.65, 7.691, 11.762], [8.339, 0.291, 14.493], [5.716, 7.889, 12.591], [5.707, 8.801, 15.957], [0.462, 4.195, 18.963], [9.662, 0.724, 17.101], [3.361, 3.887, 17.007], [10.447, 10.226, 13.876], [2.363, 3.557, 14.068]]}, "notes_on_the_results": {"known_limit": "Where our DFT code holds a lanthanide's 4f shell in the core, it uses pslibrary's PAW files with an added f projector. That projector was set by agreement with VASP, so a repeat in VASP isn't wholly independent. "}, "run_times": ["melt and quench of 2 cells with the learned potential PET-MAD, 64 runs (170 atoms): 2,460 to 6,256 s each on 4 vCPUs (AMD EPYC, Intel Xeon).", "r²SCAN relaxation in our DFT code, 127 runs (170 atoms): 142 to 1,276 s each on 16 vCPUs (AMD EPYC, Intel Xeon).", "HSE06 single point in our DFT code, 4 runs (170 atoms): 620 to 1,234 s each on 16 vCPUs (AMD EPYC, Intel Xeon)."]}